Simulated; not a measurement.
{"formula": "Rb2CoF4", "space_group": "I4/mmm", "property": "surface energy and band edges", "of": {"face": "(0 0 1)", "termination": "RbF, with CoF2 at 2.02 Å beneath it as cut"}, "method": {"name": "r²SCAN+U (U = 2.3 eV on Co) on a slab, with HSE06 for the band edges that are marked so", "program": "dft", "known_error": "Magnets with a gap are untested, and on ten faces of other crystals ionisation energies were on average 0.8 eV too low in r²SCAN and 0.4 eV off in HSE06, and up to 1.7 and 1.1 too low. No slab in those tests had a U."}, "notes": ["The slab was started in the crystal's magnetic order, and no other was tried at the face.", "The moments are sizes, for each element's outermost atoms, however deep those lie. Each is within a sphere whose radius is about 0.4 of its atom's shortest bond, so a change in that bond at the face changes the value by that alone.", "The cut breaks 11.7 Rb–F (2.83 Å) bonds per nm², for the two new faces together.", "In the slab's middle, the orbitals that have a U started from the crystal's own filling. Near its faces they went on from a thinner slab's, which had started from that too. The free atoms were slightly shaken. The outer ions' other fillings weren't searched, and one may lie lower.", "The slab is bare and stoichiometric. A learned potential (PET-OMat) chose its cut and starting positions, from which r²SCAN+U relaxed it, with its middle held. A reconstruction may have been missed.", "The remaining notes are on the crystal's structure and ground state.", "In our tests on five chlorides and bromides, the gap in r²SCAN with a U was up to 1.5 eV too narrow. We have tested no fluoride, whose gap may be several eV too narrow.", "r²SCAN+U can choose the wrong magnetic order, or give one to a crystal that really has none."], "caution": "Some of these results are doubtful; see the notes after them.", "structure": {"cell": {"a": 4.137, "c": 13.717}, "sites": [["Rb", "4e", 0, 0, 0.3539], ["Co", "2a", 0, 0, 0], ["F", "4c", 0, 0.5, 0], ["F", "4e", 0, 0, 0.148]], "relaxed_in": "r²SCAN+U (U = 2.3 eV on Co)", "starting_structure": "a calculated one from the Materials Project", "slab": {"atoms": 42, "thickness_A": 20.6, "surface_cell": {"a": 5.85, "b": 5.85, "gamma": 90.0}}}, "values": {"surface_energy_J_per_m2": 0.17, "ionisation_energy_eV": 4.32, "electron_affinity_eV": 0.43, "ionisation_energy_hse06_eV": 4.84, "electron_affinity_hse06_eV": -0.24, "tensile_surface_stress_averaged_over_directions_N_per_m": 0.3, "outer_atoms_move_out_from_slab_middle_A": {"Rb": -0.01, "F": -0.01}, "moment_within_spheres_of_topmost_atoms_μB": {"Co": 2.62}, "their_moment_within_spheres_in_the_crystal_μB": {"Co": 2.63}}, "ground_state": {"method": "r²SCAN+U", "program": "dft", "energy_above_hull_meV_per_atom": 0, "magnetic_order": "antiferromagnetic"}, "notes_on_the_results": {"notes": ["In HSE06 the crystal and the slab may have their open shells in different states, so its band edges are less sure."]}, "run_times": {"this_property": ["The learned potential PET-OMat, first guess at the structure, which DFT may not use (14 atoms): 11 s on 4 vCPUs (AMD EPYC).", "The learned potential PET-OMat, screening and relaxations of candidate slabs, 4 runs: from 32 s (at most 96 atoms, 1 face) to 4.5 min (at most 96 atoms, 12 faces) on 16 vCPUs (Intel Xeon), summing to 8.2 min.", "r²SCAN+U relaxation in a fixed cell, 9 runs (spin-polarised): from 41 s (14 atoms, 72 k-points, 5 steps) to 11 min (112 atoms, 4 k-points, cell with vacuum, 5 steps) on 16 vCPUs (Intel Xeon), summing to 27 min.", "r²SCAN+U single point, 3 runs (14 atoms, spin-polarised): from 27 s (72 k-points) to 31 s (4×4×4 k-mesh) on 4 vCPUs (Intel Xeon), summing to 86 s.", "r²SCAN+U single point, 9 runs (spin-polarised, cell with vacuum): from 28 s (28 atoms, 9 k-points) to 4.9 min (112 atoms, 6 k-points) on 16 vCPUs (Intel Xeon), summing to 18 min.", "r²SCAN+U single point with band energies, 3 runs (spin-polarised, cell with vacuum): from 3.6 min (42 atoms, 16 k-points, bands at 38 k-points) to 11 min (112 atoms, 6 k-points, bands at 17 k-points) on 16 vCPUs (Intel Xeon), summing to 20 min.", "r²SCAN+U single point with band energies, 2 runs (14 atoms, bands at 1 k-point, spin-polarised): 16 s (24 k-points) and 17 s (30 k-points) on 4 vCPUs (Intel Xeon).", "HSE06 single point with band energies (14 atoms, 24 k-points, bands at 3 k-points, spin-polarised): 37 s on 16 vCPUs (Intel Xeon).", "HSE06 single point, 2 runs (spin-polarised, cell with vacuum): 1.7 h (28 atoms, 9 k-points) and 2.1 h (42 atoms, 6 k-points) on 16 vCPUs (Intel Xeon).", "HSE06 single point (70 atoms, 2 k-points, spin-polarised, cell with vacuum): 1.9 h on 32 vCPUs (Intel Xeon).", "Together these used 140 vCPU-hours.", "These runs were for 3 cuts of its faces together."]}}